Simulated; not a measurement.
{"formula": "YNi2Ga", "space_group": "Pmma", "property": "Bader charges", "method": {"name": "r²SCAN, with Bader's analysis of the density", "program": "our DFT code", "known_error": "In our tests on over 100 crystals, our DFT code's and VASP's mean charges of an element differed by 0.01 e in the median, and by about 0.3 e at most, in perchlorates, where our DFT code's match a calculation with all the electrons."}, "notes": ["Sites are numbered by element in the order of the structure's list, and are given only where an element's atoms differ by 0.05 e or more.", "A Bader charge is not an oxidation state: in a salt it's usually smaller, and in an alloy it also counts how the atoms share the space.", "Our own script averages the atoms' charges, and gives any maximum of the density on a bond between two like atoms of a non-metal or metalloid to those atoms.", "Electrons between the atoms, as in an electride, count as an atom's unless the density has a maximum there."], "values": {"mean_charges_e": {"Y": 1.63, "Ni": -0.54, "Ga": -0.54}, "charges_of_unlike_sites_e": {"Ni1": -0.47, "Ni2": -0.62}, "mean_basin_volumes_Å3": {"Y": 15.4, "Ni": 14.0, "Ga": 20.7}}, "structure": {"cell": {"a": 5, "b": 3.938, "c": 6.512}, "sites": [["Y", "2e", 0.25, 0, 0.294], ["Ni", "2b", 0, 0.5, 0], ["Ni", "2e", 0.25, 0, 0.8728], ["Ga", "2f", 0.25, 0.5, 0.6661]], "relaxed_in": "r²SCAN", "starting_structure": "a calculated one from the Alexandria database"}, "ground_state": {"method": "r²SCAN", "program": "our DFT code", "energy_above_hull_meV_per_atom": 10, "magnetic_order": "none"}, "run_times": {"this_property": ["Our DFT code, r²SCAN single point with Bader charges (8 atoms, 720 k-points): 26 s on 4 vCPUs (AMD EPYC)."]}}